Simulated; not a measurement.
{"formula": "TlSb4F13", "space_group": "I-4", "property": "Seebeck coefficient against doping and temperature", "of": {"carriers": "electrons"}, "method": {"name": "Boltzmann equation at a constant relaxation time, on HSE06's bands with spin–orbit coupling, as our own script fitted them to its levels and r²SCAN's", "program": "The DFT code and BoltzTraP2 26.3.1", "known_error": "In our only tests with gaps over 1 eV in r²SCAN, on three oxides and TiCoSb, whose gaps reach 2.2 eV, it fell short of all 14 measured coefficients, typically by a third."}, "notes": ["BoltzTraP2 interpolated the bands from 75 k-points that symmetry leaves distinct, and misses further points near the edges by about 3 meV.", "Each mass is that of one parabolic band with as many electrons and the same conductivity or Seebeck coefficient.", "The values without an axis are for grains of all orientations side by side.", "While one sign of carrier conducts, the coefficient depends on how the relaxation time changes with energy, and not on its length. The second set of values has scattering in proportion to the density of states, which in doped crystals missed measurements by more, nearly always falling short, and sometimes had the wrong sign.", "Doping only moves the Fermi level in the static crystal's bands, which is crude at 10²¹ per cm³. Phonon drag and polarons are left out, and whether the crystal can be so doped or so heated isn't calculated.", "The remaining notes are on the crystal's structure and ground state.", "Without spin–orbit coupling, the gap in r²SCAN of a halide of Tl or Pb is typically about 10% too narrow."], "values": {"net_doping_per_cm3": [1e+18, 1e+19, 1e+20, 1e+21], "seebeck_coefficient_microvolt_per_K": {"300 K": [-542, -346, -165, -73], "600 K": [-663, -465, -275, -121], "900 K": [-729, -530, -335, -155]}, "seebeck_coefficient_with_scattering_by_density_of_states_microvolt_per_K": {"300 K": [-486, -290, -106, 25], "600 K": [-577, -379, -186, -27], "900 K": [-641, -443, -247, -71]}, "seebeck_coefficient_by_axis_microvolt_per_K": {"a": {"300 K": [-540, -343, -160, -56], "600 K": [-648, -450, -259, -102], "900 K": [-711, -513, -317, -138]}, "c": {"300 K": [-552, -356, -184, -112], "600 K": [-707, -509, -320, -158], "900 K": [-769, -570, -374, -187]}}, "conductivity_over_relaxation_time_1e18_per_ohm_m_s": {"300 K": [0.02, 0.2, 1.9, 12], "600 K": [0.014, 0.14, 1.4, 9.7], "900 K": [0.01, 0.1, 0.99, 7.9]}, "conductivity_over_relaxation_time_by_axis_1e18_per_ohm_m_s": {"a": {"300 K": [0.024, 0.24, 2.3, 12], "600 K": [0.016, 0.16, 1.5, 9.7], "900 K": [0.011, 0.11, 1.0, 7.5]}, "c": {"300 K": [0.012, 0.12, 1.1, 11], "600 K": [0.011, 0.11, 1.1, 9.9], "900 K": [0.0094, 0.094, 0.93, 8.6]}}, "fermi_level_above_the_conduction_band_bottom_eV": {"300 K": [-0.1, -0.04, 0.04, 0.16], "600 K": [-0.27, -0.15, -0.02, 0.13], "900 K": [-0.47, -0.3, -0.11, 0.09]}, "conductivity_mass_in_electron_masses": {"300 K": [1.4, 1.4, 1.5, 2.4], "600 K": [2.0, 2.0, 2.1, 2.9], "900 K": [2.8, 2.8, 2.9, 3.6]}, "seebeck_mass_in_electron_masses": {"300 K": [1.5, 1.5, 1.5, 2.5], "600 K": [1.9, 1.9, 1.9, 2.3], "900 K": [2.1, 2.1, 2.1, 2.1]}, "highest_power_factor_over_relaxation_time_1e10_W_per_m_K2_s": {"300 K": 6.6, "600 K": 15, "900 K": 19}, "doping_at_that_power_factor_per_cm3": {"300 K": 8e+20, "600 K": 6e+20, "900 K": 8e+20}, "seebeck_coefficient_at_that_power_factor_microvolt_per_K": {"300 K": -81, "600 K": -152, "900 K": -175}, "with_a_coefficient_of_at_least_100_microvolt_per_K": {"highest_power_factor_over_relaxation_time_1e10_W_per_m_K2_s": {"300 K": 6.0}, "doping_at_that_power_factor_per_cm3": {"300 K": 4e+20}, "seebeck_coefficient_at_that_power_factor_microvolt_per_K": {"300 K": -101}}, "gap_of_these_bands_eV": 5.95}, "structure": {"cell": {"a": 9.559, "c": 6.564}, "sites": [["Tl", "2a", 0, 0, 0], ["Sb", "8g", 0.0218, 0.3003, 0.4958], ["F", "2c", 0, 0.5, 0.25], ["F", "8g", 0.0736, 0.8489, 0.6542], ["F", "8g", 0.0813, 0.3676, 0.904], ["F", "8g", 0.0993, 0.7653, 0.2774]], "relaxed_in": "r²SCAN", "starting_structure": "a measured one from the Crystallography Open Database"}, "ground_state": {"method": "r²SCAN", "program": "dft", "energy_above_hull_meV_per_atom": 0, "magnetic_order": "none"}, "notes_on_the_results": {"notes": ["The bands are r²SCAN's, corrected by a fit to HSE06's own levels at 48 k-points. Near the edges the fit misses a point that is left out of it by about 18 meV, on average.", "The bands have a gap of 5.95 eV, against a gap of 5.11 eV in r²SCAN with spin–orbit coupling.", "Within 0.3 eV of their bottom, the conduction bands have minima at the zone-boundary point k = (1, 0, 0) (one valley), at the zone-boundary point k = (0.5, 0.5, 0.5) (2 valleys, in one spin–orbit branch, 0.14 eV higher), at the zone-boundary point k = (0.5, 0, 0.5) (4 valleys, in one spin–orbit branch, 0.19 eV higher) and at the zone-boundary point k = (0.5, 0.5, 0.5) (2 valleys, in one spin–orbit branch, 0.30 eV higher). Here k is in the reciprocal axes of the conventional cell. Near the valence band's top the fit misses one of HSE06's own levels by 56 meV. Valleys with a barrier of under 15 meV between them count as one. Where the coupling parts the spins, a valley that is named for a point may lie beside it.", "The highest power factor is sought among the dopings of 10¹⁷ to 10²¹ per cm³ that give the coefficient the carriers' own sign, and leave the Fermi level within 0.5 eV of the gap. At 300 K its coefficient is under 100 μV/K in size, so the carriers' own conduction of heat would leave a poor thermoelectric."]}, "run_times": {"this_property": ["r²SCAN+SOC single point with band energies, 4 runs (18 atoms, 32 k-points): from 20 s (bands at 6 k-points) to 74 s (bands at 81 k-points) on 16 vCPUs (Intel Xeon), summing to 2.8 min.", "Gaussian-process model of a hybrid's correction to the bands, 4 runs: 1 to 2 s each on 4 vCPUs (AMD EPYC), summing to 6 s.", "HSE06+SOC single point with band energies, 7 runs (18 atoms, 3×3×3 k-mesh, bands at 6 k-points, light settings): 2.0 to 4.1 min each on 32 vCPUs (Intel Xeon), summing to 19 min.", "BoltzTraP2, band interpolation and Boltzmann transport (18 atoms, 20 bands, 75 irreducible k-points): 4 s on 4 vCPUs (AMD EPYC).", "BoltzTraP2, band interpolation and search for valleys (18 atoms, 20 bands, 75 irreducible k-points): 2 s on 4 vCPUs (AMD EPYC).", "Together these used 11 vCPU-hours."]}}